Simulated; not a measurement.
{"subject": "a clean grain boundary", "material": "Al (fcc)", "boundary": "Σ39 (111) twist boundary", "method": "Plane-wave PAW DFT in our DFT code, at 0 K, without vibrations or spin–orbit coupling. The cell is a periodic bicrystal of 169 atoms, with two equivalent boundaries about 15 Å apart. r²SCAN relaxed its atoms (to 0.01 eV/Å, from a shaken start in place of the program's test for saddles) and its third vector, with the other two held at r²SCAN's bulk lattice. The boundary's energy is the bicrystal's excess over the perfect crystal, on the same k-points in the plane. The work of separation is the energy to part one boundary into two faces in the same repeat, so it has no plastic work and no larger reconstruction. The faces are as the cut leaves them, and may keep part of the boundary. r²SCAN relaxed the faces on a coarser mesh, and their energy is on the bicrystal's. The values in PBEsol and RPBE are single points on r²SCAN's structures, scaled evenly to each method's own bulk volume. The bicrystal's mesh has 96 k-points, a Gaussian smearing of 0.15 eV is extrapolated to none, and the smooth cutoff's middle is 450 eV in r²SCAN, 450 eV in PBEsol and 450 eV in RPBE. The search for lower electronic states was on for these energies.", "search": "Potentials only proposed the structures. 2,028 trials, many with annealing, varied the grains' slide and the boundary's number of atoms, in one coincidence cell alone. Most ran on the learned potential NEP89, and the learned potential PET-MAD ranked the best. The first two searches, which were independent, ended on the same energy. r²SCAN relaxed 3 candidates, and this is the lowest that ended soundly, or the simplest within 0.003 J/m² plus 0.7% of it. The cut is the weakest that the potential found among 118 flat and wavy ones.", "lab_check": "This sort missed its lab check, of clean boundaries in metals. The median of three of our higher-energy boundaries stood for a polycrystal. The energies were measured hot, and ours are at 0 K. Works of separation are unchecked.", "our_tests": "These are of samples from all our crystals. Of 62 boundaries searched again, about three times as long and from other seeds, 4 fell by 3 to 5% in energy and no other by over 1%. In 30, grains 1.7 times as thick changed the energy by 1.3% on average (at most 6.5%), and the excess volume by 0.03 Å (10% of its mean). Relaxing 13 again, with no symmetry and the program's own tolerances and test for saddles, left 12 within 0.5%, while one grain of the other transformed. On six, VASP's r²SCAN was within 3% of our DFT code's in the work of separation, and in the energy within 4%, or 0.003 J/m² for a twin of 0.02.", "geometry": {"disorientation_deg": 32.2, "lower_grain's_directions": {"x": "[7-5-2]", "y": "[13-4]"}, "r²SCAN_lattice_constants_A": [3.995, 3.995, 3.995], "in_series": ["twist on (111), at 32.2° (the twist angle)"]}, "boundary_energy_J_m2": {"r²SCAN": 0.318, "PBEsol": 0.246, "RPBE": 0.22}, "work_of_separation_J_m2": {"r²SCAN": 1.52, "PBEsol": 1.68, "RPBE": 1.26}, "agreement": "The methods agree on the sign of the boundary's energy, and span 31% of r²SCAN's value. The methods agree on the sign of the work of separation, and span 28% of r²SCAN's value.", "r²SCAN_plain_faces": {"about": "r²SCAN relaxed the perfect crystal's slab, 14 Å thick or more and in its smallest repeat, at the flat cut on this plane that the potential found weakest. Where the grains' planes differ, it's the mean of their two slabs. The work to those faces is the work of that cleaving less the boundary's energy.", "work_of_cleaving_the_perfect_crystal_J_m2": 1.87, "work_of_separation_to_those_faces_J_m2": 1.55}, "r²SCAN_form": {"about": "A bond joins atoms within 3.41 Å. An atom is disturbed if its nearest shells, of twelve or more atoms, lie, as a root mean square, over a tenth of the shortest bond from their places in either grain. A hole's radius is the distance from its middle to the nearest nucleus. Counts are for one boundary.", "excess_volume_A3_per_A2": 0.2, "repeat_in_coincidence_cells": 1, "repeat's_area_A2": 89.8, "the_boundary's_plane_is": "no mirror or glide plane", "disturbed_atoms_per_nm2": 28.9, "net_bonds_missing_per_nm2": 5.6, "bonds_cut_in_separation_per_nm2": 37.9, "shortest_distances_A": {"bicrystal": {"Al–Al": 2.65}, "bulk": {"Al–Al": 2.82}}, "roomiest_hole's_radius_A": {"bicrystal": 2.02, "bulk": 2.0}}, "r²SCAN_sites": {"about": "The 12 most disturbed of the boundary's unlike sites, and then the bulk's.", "columns": ["element", "height_over_the_boundary_A", "in_each_repeat", "bonds", "shortest_bond_A", "mean_bond_A", "voronoi_volume_A3"], "rows": [["Al", 1.3, 1, 10, 2.65, 2.8, 16.8], ["Al", 1.28, 1, 11, 2.66, 2.85, 16.7], ["Al", -1.33, 1, 10, 2.65, 2.8, 16.8], ["Al", -1.26, 1, 11, 2.67, 2.83, 16.6], ["Al", -1.31, 1, 11, 2.66, 2.86, 16.7], ["Al", 1.22, 1, 11, 2.68, 2.83, 16.5], ["Al", 1.2, 1, 12, 2.76, 2.87, 16.4], ["Al", -1.27, 1, 12, 2.66, 2.89, 16.6], ["Al", 1.26, 1, 12, 2.66, 2.9, 16.7], ["Al", -1.23, 1, 12, 2.78, 2.87, 16.4], ["Al", -1.22, 1, 12, 2.7, 2.86, 16.5], ["Al", 1.22, 1, 12, 2.67, 2.87, 16.5], ["Al", "bulk", null, 12, 2.82, 2.82, 15.9]]}, "r²SCAN_structure": {"about": "The relaxed bicrystal, in Cartesian Å. One boundary lies at z = 15.19, and the other at about 1.", "cell": [[8.82, 5.092, 0.0], [-8.82, 5.092, 0.0], [2.623, 1.234, 30.381]], "atoms": ["Al -1.46 2.52 2.30", "Al 0.58 4.52 2.32", "Al -4.19 3.32 2.34", "Al -0.12 7.28 2.35", "Al -4.87 6.07 2.35", "Al -2.85 8.02 2.36", "Al 3.33 3.70 2.37", "Al 8.04 4.85 2.37", "Al 1.97 9.21 2.38", "Al 2.57 6.42 2.40", "Al 5.33 5.72 2.42", "Al 1.22 1.78 2.43", "Al -2.13 5.27 2.46", "Al 1.70 3.33 4.68", "Al 6.45 4.50 4.68", "Al -1.00 4.10 4.69", "Al 1.02 6.07 4.69", "Al -3.74 4.89 4.69", "Al 3.06 8.03 4.69", "Al -0.34 1.37 4.69", "Al 0.34 8.81 4.69", "Al 5.77 7.25 4.69", "Al -1.69 6.86 4.69", "Al 3.73 5.28 4.69", "Al -6.44 5.68 4.69", "Al 4.41 2.54 4.70", "Al 1.47 7.64 7.00", "Al -0.57 5.68 7.00", "Al -8.03 5.29 7.00", "Al 4.19 6.85 7.00", "Al -2.60 3.72 7.00", "Al -3.28 6.46 7.00", "Al 2.83 2.15 7.00", "Al 6.90 6.07 7.00", "Al 0.12 2.93 7.00", "Al 4.86 4.11 7.00", "Al 2.15 4.90 7.00", "Al -1.24 8.42 7.00", "Al -5.32 4.50 7.00", "Al 5.32 5.68 9.31", "Al 1.24 1.76 9.31", "Al -2.15 5.29 9.31", "Al 1.92 9.21 9.31", "Al -0.12 7.25 9.31", "Al -4.86 6.07 9.31", "Al 2.60 6.46 9.31", "Al 3.28 3.72 9.31", "Al -4.19 3.33 9.31", "Al -2.83 8.03 9.31", "Al 0.57 4.51 9.32", "Al 8.03 4.90 9.32", "Al -1.47 2.55 9.32", "Al 4.41 2.55 11.61", "Al -3.73 4.90 11.62", "Al 6.44 4.51 11.62", "Al 1.69 3.33 11.62", "Al 3.05 8.02 11.62", "Al 0.34 8.82 11.62", "Al -0.34 1.38 11.62", "Al 3.74 5.30 11.63", "Al 5.76 7.25 11.63", "Al -1.02 4.12 11.63", "Al 1.00 6.08 11.63", "Al -6.45 5.69 11.63", "Al -1.70 6.85 11.63", "Al 2.13 4.92 13.86", "Al -1.22 8.41 13.88", "Al -5.33 4.47 13.89", "Al -2.57 3.76 13.92", "Al 6.85 6.07 13.93", "Al 0.78 10.42 13.95", "Al -3.33 6.48 13.95", "Al 2.85 2.17 13.95", "Al 4.87 4.11 13.96", "Al 0.12 2.90 13.97", "Al 4.19 6.86 13.98", "Al -0.58 5.67 13.99", "Al 1.46 7.66 14.01", "Al 4.36 2.75 16.35", "Al 5.06 5.52 16.35", "Al 1.62 1.97 16.37", "Al 3.00 7.48 16.39", "Al 0.29 6.70 16.39", "Al -2.39 5.87 16.39", "Al -0.39 3.97 16.40", "Al 0.99 9.39 16.41", "Al 7.80 6.30 16.41", "Al 5.69 8.22 16.44", "Al -5.12 5.16 16.45", "Al -1.78 8.66 16.47", "Al 2.35 4.71 16.49", "Al -2.88 7.47 18.72", "Al 3.93 4.33 18.72", "Al -1.51 2.77 18.72", "Al -5.59 6.69 18.72", "Al 2.56 9.04 18.72", "Al 9.35 5.90 18.72", "Al 1.88 6.30 18.72", "Al 6.63 5.13 18.73", "Al 4.59 7.07 18.73", "Al 1.20 3.55 18.73", "Al -0.16 8.25 18.73", "Al -3.55 4.73 18.73", "Al -0.83 5.51 18.73", "Al 2.11 10.61 21.03", "Al 0.75 5.12 21.03", "Al -1.29 7.08 21.03", "Al 3.46 5.90 21.03", "Al 8.21 4.73 21.03", "Al 2.78 3.16 21.03", "Al 6.17 6.69 21.03", "Al 4.14 8.64 21.03", "Al -4.01 6.30 21.03", "Al 5.50 3.94 21.03", "Al 0.07 2.38 21.04", "Al -1.97 4.34 21.04", "Al 1.43 7.86 21.04", "Al 2.33 4.73 23.35", "Al -2.42 5.91 23.35", "Al 0.97 9.43 23.35", "Al -0.38 3.95 23.35", "Al -1.74 8.65 23.35", "Al -5.13 5.12 23.35", "Al 5.04 5.51 23.35", "Al 5.72 8.26 23.35", "Al 1.65 1.99 23.35", "Al 3.01 7.47 23.35", "Al 0.29 6.69 23.35", "Al 4.36 2.77 23.35", "Al 7.76 6.30 23.35", "Al 1.20 3.56 25.66", "Al 2.55 9.04 25.66", "Al 4.59 7.08 25.66", "Al -3.55 4.73 25.66", "Al 7.30 7.87 25.66", "Al -2.88 7.47 25.66", "Al 1.88 6.30 25.66", "Al 3.91 4.34 25.66", "Al -0.84 5.52 25.66", "Al -5.59 6.69 25.66", "Al 6.63 5.12 25.66", "Al 9.34 5.91 25.66", "Al -0.16 8.25 25.66", "Al 3.46 5.91 27.96", "Al 2.78 3.17 27.96", "Al 6.17 6.69 27.96", "Al -1.97 4.35 27.97", "Al 1.43 7.87 27.97", "Al -4.00 6.29 27.97", "Al 0.74 5.12 27.97", "Al 2.10 10.61 27.97", "Al 8.89 7.48 27.97", "Al 8.21 4.72 27.97", "Al -1.30 7.09 27.97", "Al 4.13 8.65 27.97", "Al 5.50 3.95 27.98", "Al 0.27 6.71 30.20", "Al 4.40 2.76 30.23", "Al 7.74 6.26 30.24", "Al 5.75 8.29 30.25", "Al 3.64 10.21 30.28", "Al 1.64 2.03 30.28", "Al 3.01 7.45 30.29", "Al 5.01 5.55 30.30", "Al 2.33 4.72 30.30", "Al -0.38 3.94 30.31", "Al 1.01 9.44 30.33", "Al -2.44 5.89 30.34", "Al -1.74 8.66 30.35"]}, "run_times": ["search for the boundary's low forms, on the learned potential NEP89 (in LAMMPS) and the learned potential PET-MAD, 2 runs: 593 to 692 s each on 16 vCPUs (AMD EPYC).", "r²SCAN relaxation of the bulk, in our DFT code (1 atoms): 8 s on 16 vCPUs (AMD EPYC).", "r²SCAN relaxation of one form of the boundary, with single points of it and of the perfect crystal, in our DFT code, 3 runs (169 atoms): 276 to 814 s each on 32 vCPUs (AMD EPYC, Intel Xeon).", "r²SCAN single points of the bicrystal and the perfect crystal, in our DFT code (169 atoms): 733 s on 32 vCPUs (Intel Xeon).", "search for the weakest cut, on the learned potential PET-MAD (169 atoms): 172 s on 16 vCPUs (AMD EPYC).", "r²SCAN relaxation and single point of the cleaved cell, in our DFT code (169 atoms): 1,004 s on 32 vCPUs (AMD EPYC 9755).", "PBEsol relaxation of the bulk, in our DFT code (1 atoms): 8 s on 16 vCPUs (AMD EPYC).", "PBEsol single points of the bicrystal and the perfect crystal, in our DFT code (169 atoms): 509 s on 32 vCPUs (AMD EPYC 9755).", "PBEsol single point of the cleaved cell, in our DFT code (169 atoms): 648 s on 32 vCPUs (AMD EPYC 9755).", "RPBE relaxation of the bulk, in our DFT code (1 atoms): 9 s on 16 vCPUs (AMD EPYC).", "RPBE single points of the bicrystal and the perfect crystal, in our DFT code (169 atoms): 726 s on 32 vCPUs (Intel Xeon).", "RPBE single point of the cleaved cell, in our DFT code (169 atoms): 576 s on 32 vCPUs (AMD EPYC 9755).", "search for the perfect crystal's weakest flat cut, on the learned potential PET-MAD (7 atoms): 16 s on 8 vCPUs (AMD EPYC).", "r²SCAN relaxation and single point of the cleaved cell, in our DFT code (7 atoms): 66 s on 8 vCPUs (Intel Xeon)."]}